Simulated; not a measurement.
{"formula": "Nb3TeI7", "space_group": "P3m1", "property": "point defect", "of": {"defect": "interstitial H"}, "method": {"name": "DD-RSH-CAM supercell at one k-point, with the atoms held where r²SCAN+rVV10 left them after a search in PBEsol, and corrected for its size", "program": "VASP 6.6.1, with our DFT code for the band gap and the permittivities, and pydefect 0.10.1 for the correction", "known_error": "Hydrogen's levels were 0.13 eV from measured ones on average in eight semiconductors."}, "notes": ["Charges from +1 to −1 were calculated, in a supercell of 55 atoms whose images lie 10.3 Å apart. There, at one mean-value k-point, away from Γ, VASP relaxed 14 defect structures with PBEsol, and then, with r²SCAN+rVV10, the best at each charge that the defect held. A relaxation stops, often at its first step in the second functional, once it is predicted to gain under 4 meV more in the first or 8 meV in the second, and that gain is counted. One that runs out of steps may have up to 50 meV left. The size correction (after Kumagai and Oba) uses a static permittivity of 7.4 to 11.0 by axis.", "Only its likeliest places were calculated, so a lower one may have been missed. Only the nearest neighbours are listed, so longer bonds may be left out."], "caution": "The crystal's structure or ground state is in some doubt; see the notes after the results.", "values": {"host_band_gap_eV": 1.34, "stable_charges": [1, 0], "transition_levels": [{"charges": "+1/0", "above_valence_band_eV": 0.61, "below_conduction_band_eV": 0.74}]}, "structure": {"cell": {"a": 7.67, "c": 6.949}, "sites": [["Nb", "3d", 0.132, 0.868, 0], ["Te", "1a", 0, 0, 0.2971], ["I", "1b", "1/3", "2/3", 0.7865], ["I", "3d", 0.5012, 0.4988, 0.2229], ["I", "3d", 0.8309, 0.1691, 0.7363]], "relaxed_in": "r²SCAN+rVV10", "starting_structure": "a calculated one from the Materials Project"}, "ground_state": {"method": "r²SCAN+rVV10", "program": "our DFT code", "energy_above_hull_meV_per_atom": 0, "magnetic_order": "none"}, "notes_on_the_results": {"notes": ["VASP then ran DD-RSH-CAM on three of the defect's structures and on the perfect cell, with the atoms held. Those are the states that were stable in r²SCAN or might become so, and the hybrid hasn't tested any other charge. The valence-band top is the perfect cell's highest level, moved by r²SCAN's step from its k-point to the true top, and the gap of 1.3 eV is DD-RSH-CAM's by our DFT code. These values leave out spin–orbit coupling, which narrows the ground state's gap by 0.07 eV. DD-RSH-CAM's share of exact exchange falls from 100% at short range to 12% at long range, which is the inverse of the crystal's electronic permittivity, and is half way between at 0.4 Å. Where a band edge is made of d levels whose shell isn't full, DD-RSH-CAM's gap can be far too wide: by 1 to 3 eV in the monoxides from MnO to NiO (Liu et al., 2020, J. Phys.: Condens. Matter 32, 015502). In our tests it is 0.7 eV too wide in TiO₂, whose shell is empty, and in LiCoO₂, whose cobalt has no moment, it is 6.5 eV where HSE06 gives 4.2.", "As the Fermi level rises through the gap, the defect's charge goes from +1 to 0. (+1/0) lies 0.61 eV above the valence-band top and 0.74 eV below the conduction-band bottom. No negative state was found to be stable in the gap (though the crossing (0/−1) lies only 0.03 eV inside the conduction band).", "Counting from the valence-band top, the study from r²SCAN+rVV10's energies, in HSE06's gap of 1.2 eV, has (+1/0) at 0.59 eV. That puts (+1/0) 0.58 eV below HSE06's conduction-band bottom.", "At a charge of +1, it has 2 Nb at 1.83 Å and 1 Te at 2.23 Å. At a charge of 0, with one unpaired electron and 73% of the atoms' spin on two Nb, it has 2 Nb at 1.82 Å.", "The remaining notes are on the crystal's structure and ground state.", "At its size, the gap in r²SCAN+rVV10 is typically 20 to 40% too narrow, by our tests, and can be under half the real one."]}, "run_times": {"this_property": ["Our DFT code, r²SCAN DFPT permittivity and Born charges with their ground state (11 atoms, 150 k-points, further k-points of its own for the field's response): 5 s on one H100 GPU.", "Our DFT code, RPA@r²SCAN dielectric matrix at one q-point with its ground state (11 atoms, 2 k-points, 1,477 empty bands, 150 eV screening cutoff): 49 s on 16 vCPUs (Intel Xeon).", "Our DFT code, DD-RSH-CAM single point (11 atoms, 48 k-points): 2.8 min on 16 vCPUs (Intel Xeon).", "Our DFT code, r²SCAN single point, 2 runs (11 atoms): 13 s (36 k-points) and 23 s (150 k-points) on 4 vCPUs (AMD EPYC).", "Our DFT code, r²SCAN single point with band energies (11 atoms, 80 k-points, bands at 51 k-points): 15 s on 16 vCPUs (AMD EPYC).", "Our DFT code, r²SCAN single point with band energies (11 atoms, 80 k-points, bands at 10 k-points): 17 s on 4 vCPUs (AMD EPYC).", "Our DFT code, HSE06 single point (11 atoms, 48 k-points): 76 s on 16 vCPUs (Intel Xeon).", "Our DFT code, r²SCAN single point with band energies (11 atoms, 80 k-points, bands at 4 k-points): 14 s on 4 vCPUs (Intel Xeon).", "Our DFT code, r²SCAN DFPT Γ-point phonons, permittivity and Born charges with their ground state (11 atoms, 150 k-points, further k-points of its own for the field's response): 2.4 min on 16 vCPUs (Intel Xeon).", "pydefect, finite-size charge corrections, 16 runs: 2 to 3 s each on 4 vCPUs (AMD EPYC), summing to 39 s.", "Its runs, timed or not, include those on the perfect crystal, and the semilocal search for the defect's structures."]}}